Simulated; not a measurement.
{"formula": "GaCmO3", "space_group": "Pnma", "property": "band gap", "method": {"name": "HSE06, without phonons or spin–orbit coupling, but for the values that name the coupling", "program": "dft", "known_error": "We have no test on such magnets, and in our tests on four magnetic dioxides of actinides HSE06 missed the measured gap by 0.3 eV on average."}, "notes": ["That is with the moments along c, and is only an estimate, since a magnet's band edges may be other states in the two methods.", "Coordinates of k are in the reciprocal axes of the conventional cell.", "The remaining notes are on the crystal's structure and ground state.", "Nearly all the compounds of Cm from which the hull is built are copies of like elements' compounds, so a missing competing phase is likelier than usual.", "r²SCAN can choose the wrong magnetic order, or give one to a crystal that really has none."], "structure": {"cell": {"a": 5.534, "b": 7.706, "c": 5.403}, "sites": [["Ga", "4a", 0, 0, 0], ["Cm", "4c", 0.0501, 0.25, 0.4876], ["O", "4c", 0.4782, 0.25, 0.5864], ["O", "8d", 0.2079, 0.546, 0.7082]], "relaxed_in": "r²SCAN", "starting_structure": "a guess, made by putting other elements into another crystal's structure, with its cell estimated from like compounds, by learned potentials and a fit to DFT's volumes"}, "values": {"band_gap_eV": 4.88, "gap_type": "indirect", "valence_top_at": "zone-boundary point k = (0, 0.5, 0.5)", "conduction_bottom_at": "Γ", "least_direct_gap_eV": 4.94, "least_direct_gap_at": "Γ", "band_gap_with_spin_orbit_eV": 4.37}, "ground_state": {"method": "r²SCAN", "program": "dft", "energy_above_hull_meV_per_atom": 15, "band_gap_eV": 3.54, "band_gap_with_spin_orbit_eV": 3.03, "magnetic_order": "antiferromagnetic"}, "notes_on_the_results": {"notes": ["The gap with spin–orbit coupling is HSE06's, less the 0.51 eV that the coupling takes from the gap in r²SCAN on this structure."]}, "run_times": {"this_property": ["HSE06 single point with band energies (20 atoms, 24 k-points, bands at 5 k-points, spin-polarised): 1.8 min on 16 vCPUs (AMD EPYC)."]}}